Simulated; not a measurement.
{"formula": "NbO2", "space_group": "I4_1/a", "property": "relaxed structure and ground state", "method": {"name": "LAK", "program": "VASP 6.6.1", "in_general": "The crystal is relaxed with density functional theory in VASP, a plane-wave PAW code, using LAK, a meta-GGA functional, with spin. DFT starts from a learned potential's guess (PET-MAD or PET-OMat) where that lies near the starting structure, and from the starting structure too where the guess goes far. A few collinear magnetic orders are tried wherever a moment survives, and the relaxation keeps the starting symmetry unless such an order lowers it. All this is at 0 K, for perfectly ordered crystals, without zero-point energy, spin–orbit coupling, a Hubbard U or long-range dispersion forces. VASP gives the energies, forces and stresses, and our own optimiser moves the atoms and the cell, with the stress corrected for the finite cutoff."}, "values": {"volume_Å3_per_atom": 12.08, "density_g_per_cm3": 5.72, "formation_energy_eV_per_atom": -2.864, "band_gap_eV": 0.96, "least_direct_gap_eV": 1.0, "magnetic_order": "none"}, "structure": {"origin_choice": 2, "cell": {"a": 13.842, "c": 6.052}, "sites": [["Nb", "16f", 0.1137, 0.125, 0.473], ["Nb", "16f", 0.125, 0.3857, 0.2179], ["O", "16f", 0.0127, 0.3746, -0.0081], ["O", "16f", 0.0248, 0.3753, 0.5009], ["O", "16f", 0.1253, 0.0234, 0.7501], ["O", "16f", 0.1247, 0.0133, 0.2573]], "relaxed_in": "LAK", "starting_structure": "a measured one from the Crystallography Open Database", "before_relaxation": {"space_group": "I4_1/a", "origin_choice": 2, "cell": {"a": 13.7, "c": 5.987}, "sites": [["Nb", "16f", 0.118, 0.125, 0.483], ["Nb", "16f", 0.125, 0.383, 0.234], ["O", "16f", 0.014, 0.37, 0.001], ["O", "16f", 0.029, 0.375, 0.501], ["O", "16f", 0.124, 0.03, 0.743], ["O", "16f", 0.132, 0.016, 0.253]]}}, "measured": ["Measured at an unlisted temperature: a = 13.700 Å and c = 5.987 Å (Arkiv foer Kemi 19, 435, 1962; COD 1538349). The relaxed volume is 3.2% larger. In the measured cell, the relaxed fractional coordinates put every atom within 0.11 Å of its measured place."], "notes_on_the_results": {"notes": ["Relaxed NbO₂: space group I4_1/a, 48 atoms in the primitive cell, 12.08 Å³ per atom, 5.72 g/cm³", "Neighbours: Nb1 has 6 O at 1.92 to 2.19 Å and 1 Nb at 2.69 Å [NbO₆ octahedron, uneven bonds, angles 79 to 100°]. Nb2 has 6 O at 1.92 to 2.22 Å and 1 Nb at 2.69 Å [NbO₆ octahedron, uneven bonds, angles 78 to 98°]. O1 has 3 Nb (1 at 2.03, 1 at 2.07 and 1 at 2.08 Å). O2 has 3 Nb (1 at 1.92, 1 at 2.18 and 1 at 2.21 Å). O3 has 3 Nb (1 at 1.92, 1 at 2.19 and 1 at 2.22 Å). O4 has 3 Nb (1 at 2.03, 1 at 2.07 and 1 at 2.08 Å).", "Formation energy: −2.864 eV per atom, from bcc Nb (space group Im-3m) and O₂ molecules.", "Magnetism: no moments. No lower state came from starting with parallel or opposed spins.", "Band gap (LAK): 0.96 eV, indirect, from a point near k = (0.01, 0.01, 0.56) to Γ. The least direct gap is 1.00 eV, at Γ. Here k is in the reciprocal axes of the conventional cell."]}, "run_times": {"this_calculation": ["The learned potential PET-MAD, first guess at the structure, which DFT may not use (48 atoms): 16 s on 4 vCPUs (Intel Xeon).", "VASP, LAK single point, 4 runs (48 atoms): from 7.3 min (45 k-points) to 23 min (96 k-points) on 16 vCPUs, summing to 63 min.", "VASP, LAK single point (48 atoms, 24 k-points, light settings): 20 min on 4 vCPUs (AMD EPYC).", "The learned potential PET-OMat, finite-difference Hessian to precondition DFT's relaxation (48 atoms): 13 s on 4 vCPUs (Intel Xeon).", "VASP, LAK relaxation (48 atoms, 24 k-points, 7 steps): 50 min on 16 vCPUs (AMD EPYC).", "VASP, LAK single point with band energies (48 atoms, 45 k-points, bands at 83 k-points): 54 min on 16 vCPUs (AMD EPYC).", "Together these used 46 vCPU-hours."]}}